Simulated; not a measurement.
{"formula": "SnGe5Te7", "space_group": "Cmc2_1", "property": "relaxed structure and formation energy", "method": {"name": "r²SCAN+rVV10", "program": "dft"}, "notes": ["The values with spin–orbit coupling rest on a further run, with no atom moved. All the others leave it out.", "The hull is built from a list of measured and predicted phases of these elements, in the same method. Most of those were relaxed by a learned potential and then loosely by DFT, which in a few left the potential's cell as it was.", "The states at the Fermi level are averaged over about 0.1 eV.", "A label such as Ge1 counts that element's sites, in the structure's order.", "The formation energy is relative to grey Sn, diamond Ge and trigonal Te.", "Our list of phases has no other structure of this formula, so none was compared."], "values": {"formation_energy_eV_per_atom": -0.052, "energy_above_hull_meV_per_atom": 53, "cohesive_energy_eV_per_atom": 3.23, "band_gap_eV": 0.0, "states_at_fermi_level_per_eV_per_atom": 0.53, "unenhanced_sommerfeld_coefficient_mJ_per_K2_per_mol_of_atoms": 1.24, "density_g_per_cm3": 6.3, "volume_Å3_per_atom": 27.86, "magnetic_order": "none", "formation_energy_with_spin_orbit_eV_per_atom": -0.049, "band_gap_with_spin_orbit_eV": 0.0, "states_at_fermi_level_with_spin_orbit_per_eV_per_atom": 0.5, "dimensions_of_bonding": 3, "is_polar": true, "nearest_neighbours_Å": {"Ge–Te": 2.77, "Sn–Te": 2.93}, "neighbours": {"Sn": "5 Te (2 at 2.93, 1 at 3.02 and 2 at 3.29 Å) [2 more Te at 3.82 Å]", "Ge1": "6 Te (5 at 2.79 to 2.97 and 1 at 3.33 Å)", "Ge2, Ge3 and Ge5": "6 Te at 2.77 to 3.13 Å [GeTe₆ octahedron, uneven bonds, angles 84 to 94°]", "Ge4": "6 Te at 2.79 to 3.17 Å [GeTe₆ octahedron, uneven bonds, angles 81 to 95°]", "Te1": "5 Ge (1 at 2.79, 2 at 2.82 and 2 at 3.17 Å)", "Te2": "5 Ge (2 at 2.92, 2 at 3.03 and 1 at 3.33 Å) and 1 Sn at 3.02 Å", "Te3": "3 Ge (1 at 2.79 and 2 at 2.81 Å) and 2 Sn at 3.29 Å", "Te4": "3 Ge (1 at 2.77 and 2 at 2.79 Å)", "Te5 and Te6": "6 Ge at 2.88 to 3.13 Å", "Te7": "2 Ge at 2.89 and 3.03 Å and 2 Sn at 2.93 Å"}, "shortest_distances_of_other_pairs_Å": {"Ge–Ge": 3.94}, "lowest_mixture_of_other_formulas": [{"formula": "GeTe", "space_group": "R-3m", "share_of_atoms": 0.615, "formation_energy_eV_per_atom": -0.069, "structure_is_from": "Alexandria"}, {"formula": "SnGeTe3", "space_group": "P-31m", "share_of_atoms": 0.385, "formation_energy_eV_per_atom": -0.161, "structure_is_from": "Alexandria"}], "energy_above_that_mixture_meV_per_atom": 53}, "structure": {"cell": {"a": 4.103, "b": 13.884, "c": 25.43}, "sites": [["Sn", "4a", 0, 0.1641, 0], ["Ge", "4a", 0, 0.0001, 0.2676], ["Ge", "4a", 0, 0.2633, 0.3521], ["Ge", "4a", 0, 0.283, 0.6991], ["Ge", "4a", 0, 0.427, 0.1332], ["Ge", "4a", 0, 0.4517, 0.9185], ["Te", "4a", 0, 0.0885, 0.1691], ["Te", "4a", 0, 0.101, 0.8862], ["Te", "4a", 0, 0.1739, 0.4505], ["Te", "4a", 0, 0.1959, 0.6012], ["Te", "4a", 0, 0.3681, 0.8119], ["Te", "4a", 0, 0.3621, 0.2416], ["Te", "4a", 0, 0.4791, 0.5255]], "relaxed_in": "r²SCAN+rVV10", "before_relaxation": {"source": "a calculated one from the Alexandria database", "space_group": "Cmc2_1", "cell": {"a": 4.242, "b": 14.36, "c": 24.529}, "sites": [["Sn", "4a", 0, 0.1541, 0], ["Ge", "4a", 0, 0.0021, 0.2617], ["Ge", "4a", 0, 0.2828, 0.342], ["Ge", "4a", 0, 0.2914, 0.688], ["Ge", "4a", 0, 0.4215, 0.1199], ["Ge", "4a", 0, 0.4319, 0.9091], ["Te", "4a", 0, 0.0871, 0.1557], ["Te", "4a", 0, 0.0929, 0.8796], ["Te", "4a", 0, 0.1872, 0.4447], ["Te", "4a", 0, 0.197, 0.5861], ["Te", "4a", 0, 0.3594, 0.7994], ["Te", "4a", 0, 0.365, 0.2322], ["Te", "4a", 0, 0.4909, 0.5152]]}}, "notes_on_the_results": {"notes": ["DFT reaches this structure both by itself and after a learned potential has taken the relaxation's first steps. No distortion of lower symmetry was looked for, except any that an order of spins or orbitals brings, so the crystal may be unstable against one.", "Through its 5 Te, Sn shares edges with 2 Sn and 5 Ge, and corners with 5 Ge. Through its 6 Te, each Ge shares edges with 0 to 3 Sn and 7 to 12 Ge, and corners with 0 to 2 Sn and 4 to 5 Ge (Ge–Te–Ge 135 to 179°).", "No lower state came from starting with parallel or opposed spins."], "on_the_method": {"known_error": "On compounds with a large volume per atom in our tests, it missed measured formation enthalpies by 0.06 eV per atom and volumes by 1.7% on average. Its competing phases and elements may have used any of our builds. Put on one zero, their energies agreed within 0.13 meV per atom in nine of ten, but about one magnetic run in fifty ended in another state."}}, "run_times": {"relaxation_and_ground_state": ["The learned potential PET-MAD, first guess at the structure, which DFT may not use (26 atoms): 14 s on 4 vCPUs (AMD EPYC).", "r²SCAN+rVV10 single point, 16 runs: from 11 s (26 atoms, 48 k-points, light settings) to 73 s (26 atoms, 160 k-points) on 16 vCPUs, summing to 9.5 min.", "r²SCAN+rVV10 relaxation, 3 runs (26 atoms): from 51 s (40 k-points, 9 steps) to 1.8 min (160 k-points, 8 steps) on 16 vCPUs (AMD EPYC), summing to 3.6 min.", "r²SCAN+rVV10 single point with band energies (26 atoms, 80 k-points, bands at 76 k-points): 76 s on 16 vCPUs (AMD EPYC).", "r²SCAN+rVV10 single point with density of states (26 atoms, 54 k-points, 432-point k-mesh for the density of states): 54 s on 16 vCPUs (AMD EPYC).", "r²SCAN+rVV10+SOC single point with density of states (26 atoms, 54 k-points, 432-point k-mesh for the density of states): 3.6 min on 16 vCPUs (AMD EPYC).", "Together these used 5.1 vCPU-hours."]}}